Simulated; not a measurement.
{"formula": "K4U3NpO12", "space_group": "Im-3m", "property": "a calculation that gave no result", "of": {"calculation": "an absorption spectrum", "settings": {"gap": "HSE06", "wavelength": 589, "thickness": 500}}, "method": {"name": "an absorption spectrum, for the crystal as relaxed in r²SCAN+U (U = 1 eV on uranium)", "program": "dft"}, "notes": ["The remaining notes are on the crystal's structure and ground state.", "A partly filled 5f shell has several states in r²SCAN, and a calculation can end in one that is up to 0.1 eV per atom above the lowest, with another gap and another ranking of the magnetic orders.", "The ground state's moments on uranium and neptunium are the spins alone, without the orbital moments that spin–orbit coupling brings. The real moments on uranium and neptunium, and their order, may be quite different, or they may vanish.", "r²SCAN puts the filled 5f levels of neptunium too high and the empty ones too low, so the real gap may be much wider than r²SCAN's, as it was by 1.5 to 2 eV in our tests of three dioxides.", "With spin–orbit coupling a gap in r²SCAN+U is usually too narrow, so it needn't be nearer the real one than the gap without.", "r²SCAN+U can choose the wrong magnetic order, or give one to a crystal that really has none."], "caution": "The crystal's structure or ground state is in some doubt; see the notes after the results.", "structure": {"cell": {"a": 8.607}, "sites": [["K", "8c", 0.25, 0.25, 0.25], ["U", "6b", 0, 0.5, 0.5], ["Np", "2a", 0, 0, 0], ["O", "12d", 0.25, 0, 0.5], ["O", "12e", 0.2493, 0, 0]], "relaxed_in": "r²SCAN+U (U = 1 eV on uranium)", "starting_structure": "a calculated one from the Alexandria database"}, "ground_state": {"method": "r²SCAN+U", "program": "dft", "energy_above_hull_meV_per_atom": 10, "magnetic_order": "antiferromagnetic"}, "notes_on_the_results": {"notes": ["It was stopped before it finished.", "The remaining notes are on the crystal's structure and ground state.", "A distortion to a lower symmetry strains the crystal by up to 0.2% and shifts atoms by up to 0.07 Å, which is averaged out in the structure that is given.", "The ground state's band edges weren't searched for again with spin–orbit coupling, so its gap with that may be too wide."]}, "run_times": {"this_calculation": ["HSE06 single point with band energies, 2 runs (40 atoms, 18 k-points, bands at 5 k-points, spin-polarised): 14 to 46 min each on 32 vCPUs (Intel Xeon).", "PBEsol+U single point, 2 runs (40 atoms, 4 k-points, spin-polarised): 83 to 88 s each on 4 vCPUs (Intel Xeon).", "PBEsol+U search for the lowest filling of the orbitals (40 atoms, 4 k-points, spin-polarised, light settings): 13 min on 4 vCPUs (Intel Xeon).", "HSE06 single point with band energies, with its SCF unconverged (40 atoms, 18 k-points, bands at 5 k-points, spin-polarised): 10 min on 32 vCPUs (Intel Xeon).", "r²SCAN+U single point with independent-particle optics, with its SCF unconverged (40 atoms, 54 k-points, 227 empty bands, spin-polarised): 9.2 min on 16 vCPUs (Intel Xeon).", "r²SCAN+U single point with independent-particle optics, unfinished (40 atoms, 54 k-points, 227 empty bands, spin-polarised): 5.0 h on 16 vCPUs (Intel Xeon).", "Together these used 121 vCPU-hours."]}}